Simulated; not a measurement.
{"material": "amorphous SiO₂/largely crystalline HfO₂ with an oxide layer of 75% Lu and 25% Ga", "family": "dipole layers between amorphous silica and largely crystalline hafnia", "design": {"dopant": "Ga", "codopant": "Lu", "share": 75}, "added_cations_1e14_per_cm2": {"Ga": 1.81, "Lu": 5.44}, "method": "Learned potentials made this structure. NEP89 quenched the two films, and PET-MAD relaxed them, and then, with every mass set to 25 u, melted the middle of the stack at 5000 K, held it at 3200 K for 4.5 ps, cooled it to 1400 K in 9 ps and then to 100 K, and relaxed it. r²SCAN at 500 eV (PAW, Γ point, dipole correction) then relaxed it for up to 12 steps, towards 0.12 eV/Å. Atoms tagged 0 stayed where the potentials put them, and those tagged 2 moved as one body. The undoped stacks' and crystalline oxides' values were calculated beforehand in the DFT code, with the same PAW files. A threshold shift is the vacuum step of a blank, which is the same stack with a layer of HfO₂, less this stack's.", "check_against_measurements": "This method missed its check: for six elements, differences between mean shifts were 0.32 V off, where 0.25 was allowed and predicting no change gives 0.44. That supports a large change's direction, and not its size. The other quantities are unchecked. No measured shift was compared for Ga. No measured shift was compared for Lu.", "limits": "There is no silicon channel, gate metal or fixed charge, and the layer was put at the interface by hand. The potentials have no explicit long-range electrostatics. PET-MAD's energies favour large dipoles more than r²SCAN's do, so it probably exaggerates differences between layers. The slab's free faces can set its gap. The melt's height is fixed by an assumed volume for each oxide, which the added thickness mostly repeats.", "note": "This is one small glass. Its step scatters from glass to glass by 0.6 to 1.2 V, depending on the layer, so only the mean of many is a prediction. A state's shares are as the DFT code divides it among the atoms, and another division would give other shares.", "zero_of_the_shifts": "The blank only adds HfO₂ to HfO₂, which should shift nothing, yet its vacuum step lies 0.26 ± 0.05 V from that of the stack with no layer, for an unknown cause. So the zero of these shifts is unsure by about that much, and those from the blank were mostly more negative than the measured ones. This layer's mean shift is negative from the blank and positive from the stack with no layer, so the calculation doesn't show which way it moves a threshold.", "threshold_shift_of_all_cells_V": {"mean": -0.138, "standard_error": 0.07, "cells": 128, "mean_from_the_stack_with_no_layer": 0.127}, "r2SCAN": {"vacuum_step_hafnia_less_silica_eV": 0.249, "slab_gap_eV": 3.072, "highest_filled_state_shares": {"O": 0.95, "Si": 0.0, "Hf": 0.05, "Lu": 0.0, "Ga": 0.0}, "lowest_empty_state_shares": {"O": 0.62, "Si": 0.32, "Hf": 0.01, "Lu": 0.03, "Ga": 0.02}, "threshold_shift_V": -1.339, "largest_force_left_eV_per_angstrom": 0.1, "dopants": {"Ga": {"effective_coordination_number": 3.94, "oxygen_bond_angstrom": 1.834, "share_of_its_oxygens_on_Si": 0.62, "share_of_its_oxygens_on_Hf": 0.38}, "Lu": {"effective_coordination_number": 5.26, "oxygen_bond_angstrom": 2.209, "share_of_its_oxygens_on_Si": 0.54, "share_of_its_oxygens_on_Hf": 0.54}}, "Si_O_Si_bridges": 40, "oxygens_on_one_Si": 15, "O_O_bonds": 0}, "structure_from_the_learned_potentials": {"cell_angstrom": [10.5, 10.5, 29.0], "elements": "O O O Si O O Si Si O O O O O O Si O O Si Si O O O Si O O Si Si Si Si O O O Si Si O O O O O O O O O Si O Si O O O O O O Si Si Si O Si O Si O Si O O Si O Si Si O O O O O O O Hf Hf O O O Hf O O O Hf O Hf Hf O O O O Hf O Hf O O Hf O Hf O Hf O O Hf O Hf O O O O O O Hf O O O O Hf Hf Hf O O O O O Hf O Hf O O O Hf Hf Hf O O Hf O Hf O O O O O O Lu O O O Lu Ga O O Lu Ga O Lu Lu O O O O O Lu", "tags": "01010100010011000111100111110000001010000111001100110011100000001111001121211112211112222111111121111222212212222111221122211112121121122122112111111111111111111111", "positions_angstrom": [[1.491, 1.993, 8.804], [2.688, 3.952, 10.468], [9.067, 2.102, 5.298], [6.815, 8.428, 14.606], [9.126, 8.83, 7.456], [0.159, 3.982, 12.315], [10.117, 4.784, 8.18], [3.852, 3.66, 6.467], [1.049, 8.034, 7.523], [4.741, 7.98, 10.456], [8.272, 7.332, 5.456], [5.706, 0.946, 8.025], [7.108, 2.096, 9.799], [0.389, 10.149, 8.912], [5.2, 6.271, 7.082], [8.322, 10.027, 5.261], [3.523, 3.583, 8.028], [0.921, 0.82, 9.878], [2.011, 10.146, 12.171], [8.394, 3.618, 11.458], [3.328, 9.3, 12.612], [2.605, 4.09, 5.555], [10.39, 8.672, 8.459], [10.342, 1.409, 10.861], [9.15, 6.15, 11.883], [6.994, 3.475, 10.603], [7.604, 10.104, 11.381], [9.602, 4.698, 11.33], [1.323, 4.971, 5.93], [8.034, 4.657, 5.652], [4.728, 7.453, 6.076], [4.507, 6.543, 8.529], [7.152, 0.854, 8.776], [3.943, 8.838, 6.372], [2.301, 7.719, 9.824], [4.949, 4.838, 6.378], [10.161, 4.739, 9.783], [9.481, 3.463, 7.476], [6.614, 1.457, 5.58], [8.233, 0.871, 7.558], [0.058, 4.29, 5.19], [7.657, 10.168, 9.754], [6.061, 10.192, 11.798], [3.737, 7.884, 9.192], [1.112, 4.947, 7.558], [1.286, 8.006, 5.91], [8.394, 8.745, 11.747], [1.454, 0.784, 13.239], [4.82, 10.1, 5.945], [6.773, 6.34, 7.343], [6.712, 4.723, 9.656], [10.285, 7.729, 9.788], [9.26, 3.594, 5.859], [5.319, 1.043, 6.435], [2.45, 3.224, 9.126], [1.424, 6.522, 11.862], [7.442, 1.003, 13.968], [9.29, 6.03, 7.541], [9.034, 8.709, 5.832], [0.013, 8.662, 5.182], [8.076, 6.075, 6.459], [2.578, 8.879, 5.522], [1.52, 6.485, 5.433], [8.101, 0.973, 5.935], [7.172, 10.013, 14.585], [1.043, 7.703, 10.866], [8.058, 7.261, 12.311], [0.866, 9.075, 11.736], [3.565, 8.89, 7.951], [4.25, 2.17, 6.039], [8.735, 1.708, 14.658], [1.533, 8.745, 14.536], [6.756, 5.328, 23.112], [0.689, 2.907, 14.989], [4.044, 5.565, 23.211], [4.117, 9.668, 19.494], [6.162, 1.951, 13.962], [0.244, 1.821, 21.064], [9.653, 4.909, 16.164], [4.161, 1.662, 23.251], [8.068, 0.213, 23.253], [4.203, 5.424, 12.742], [6.777, 4.097, 19.785], [6.229, 1.023, 17.935], [4.896, 7.902, 19.109], [6.826, 7.255, 22.425], [1.262, 3.521, 21.642], [5.122, 7.278, 23.644], [10.342, 3.445, 23.231], [3.273, 2.958, 13.784], [0.206, 10.03, 19.773], [1.14, 4.782, 15.918], [0.077, 8.663, 17.002], [9.618, 1.223, 19.325], [4.706, 2.495, 17.956], [2.177, 3.733, 19.689], [9.418, 9.035, 23.046], [3.066, 9.287, 21.145], [2.658, 5.439, 18.643], [6.864, 7.882, 16.154], [5.869, 4.219, 17.368], [7.885, 8.013, 23.818], [8.171, 6.138, 21.28], [9.034, 5.065, 22.805], [5.551, 1.912, 21.818], [2.484, 2.126, 18.196], [2.575, 2.071, 22.169], [4.754, 5.352, 21.396], [5.138, 9.921, 17.399], [2.19, 4.977, 22.648], [2.839, 10.454, 23.41], [8.343, 8.968, 21.336], [6.246, 3.833, 21.663], [1.382, 6.219, 17.379], [3.529, 8.012, 16.025], [1.731, 6.801, 19.955], [10.117, 6.725, 23.291], [4.034, 8.892, 22.881], [5.116, 3.678, 13.705], [5.082, 7.765, 17.228], [4.491, 3.612, 23.726], [5.352, 10.472, 23.371], [7.879, 3.252, 22.71], [5.816, 0.34, 19.764], [7.423, 5.584, 17.731], [8.546, 5.129, 19.457], [8.257, 0.711, 17.971], [9.246, 1.757, 22.588], [5.54, 4.518, 15.427], [0.066, 0.307, 23.198], [2.434, 8.963, 18.306], [1.915, 9.332, 16.321], [6.688, 0.072, 21.745], [0.574, 8.263, 18.909], [4.452, 5.756, 17.76], [2.737, 7.305, 23.107], [1.548, 0.175, 21.678], [8.024, 7.499, 13.958], [1.154, 6.782, 21.899], [5.659, 8.726, 21.478], [8.231, 1.302, 20.861], [10.357, 5.019, 21.137], [0.696, 8.751, 22.014], [2.475, 3.91, 17.125], [5.38, 8.168, 13.86], [9.208, 2.698, 16.629], [5.816, 3.621, 11.728], [9.287, 3.375, 18.856], [6.603, 6.847, 11.832], [10.065, 1.979, 12.868], [5.04, 8.794, 12.092], [7.081, 2.694, 16.92], [2.28, 0.426, 10.737], [2.19, 4.656, 12.52], [2.159, 1.813, 14.711], [2.508, 0.827, 16.214], [3.047, 7.457, 14.017], [5.244, 5.69, 10.805], [0.511, 1.768, 17.861], [9.501, 6.872, 18.754], [1.973, 5.665, 14.428], [2.81, 0.852, 19.651], [8.174, 0.773, 12.431], [8.906, 6.857, 16.73]]}, "structure_after_r2SCAN": {"cell_angstrom": [10.5, 10.5, 29.0], "elements": "O O O Si O O Si Si O O O O O O Si O O Si Si O O O Si O O Si Si Si Si O O O Si Si O O O O O O O O O Si O Si O O O O O O Si Si Si O Si O Si O Si O O Si O Si Si O O O O O O O Hf Hf O O O Hf O O O Hf O Hf Hf O O O O Hf O Hf O O Hf O Hf O Hf O O Hf O Hf O O O O O O Hf O O O O Hf Hf Hf O O O O O Hf O Hf O O O Hf Hf Hf O O Hf O Hf O O O O O O Lu O O O Lu Ga O O Lu Ga O Lu Lu O O O O O Lu", "tags": "01010100010011000111100111110000001010000111001100110011100000001111001121211112211112222111111121111222212212222111221122211112121121122122112111111111111111111111", "positions_angstrom": [[1.491, 1.993, 8.804], [2.687, 3.964, 10.45], [9.067, 2.102, 5.298], [6.54, 8.235, 14.515], [9.126, 8.83, 7.456], [-0.02, 3.893, 12.239], [10.117, 4.784, 8.18], [3.852, 3.66, 6.467], [1.049, 8.034, 7.523], [4.647, 7.927, 10.513], [8.272, 7.332, 5.456], [5.706, 0.946, 8.025], [7.142, 2.046, 9.826], [0.361, 10.152, 8.89], [5.2, 6.271, 7.082], [8.322, 10.027, 5.261], [3.523, 3.583, 8.028], [0.829, 0.846, 9.862], [1.776, 10.078, 12.142], [8.182, 3.743, 11.368], [3.104, 9.306, 12.643], [2.605, 4.09, 5.555], [10.39, 8.672, 8.459], [10.208, 1.436, 10.789], [9.182, 6.174, 11.875], [6.795, 3.437, 10.543], [7.397, 9.988, 11.298], [9.475, 4.695, 11.286], [1.323, 4.971, 5.93], [8.034, 4.657, 5.652], [4.728, 7.453, 6.076], [4.507, 6.543, 8.529], [7.152, 0.854, 8.776], [3.943, 8.838, 6.372], [2.258, 7.66, 9.768], [4.949, 4.838, 6.378], [10.117, 4.743, 9.772], [9.481, 3.463, 7.476], [6.614, 1.457, 5.58], [8.233, 0.871, 7.558], [0.058, 4.29, 5.19], [7.58, 10.092, 9.688], [5.844, 10.219, 11.614], [3.714, 7.861, 9.19], [1.112, 4.947, 7.558], [1.286, 8.006, 5.91], [8.038, 8.566, 11.68], [1.138, 0.646, 13.195], [4.82, 10.1, 5.945], [6.773, 6.34, 7.343], [6.316, 4.546, 9.514], [10.249, 7.655, 9.722], [9.26, 3.594, 5.859], [5.319, 1.043, 6.435], [2.461, 3.206, 9.124], [1.461, 6.444, 11.82], [7.209, 0.8, 13.884], [9.29, 6.03, 7.541], [9.034, 8.709, 5.832], [0.013, 8.662, 5.182], [8.076, 6.075, 6.459], [2.578, 8.879, 5.522], [1.52, 6.485, 5.433], [8.101, 0.973, 5.935], [6.924, 9.811, 14.491], [0.996, 7.591, 10.811], [7.889, 7.069, 12.286], [0.719, 8.976, 11.621], [3.565, 8.89, 7.951], [4.25, 2.17, 6.039], [8.46, 1.541, 14.588], [1.183, 8.502, 14.296], [6.095, 4.958, 22.904], [0.419, 2.758, 14.75], [3.383, 5.195, 23.004], [3.52, 9.28, 19.324], [5.907, 1.708, 13.845], [-0.399, 1.448, 20.863], [9.233, 4.641, 15.981], [3.499, 1.292, 23.043], [7.407, -0.157, 23.046], [3.992, 5.233, 12.772], [6.149, 3.763, 19.562], [5.67, 0.621, 17.758], [4.189, 7.465, 18.909], [6.164, 6.885, 22.217], [0.601, 3.151, 21.435], [4.461, 6.908, 23.437], [9.681, 3.075, 23.023], [3.05, 2.728, 13.722], [-0.357, 9.652, 19.544], [0.739, 4.592, 15.783], [-0.394, 8.285, 16.75], [9.019, 0.809, 19.133], [4.172, 2.135, 17.802], [1.599, 3.397, 19.528], [8.757, 8.665, 22.839], [2.412, 8.923, 20.935], [2.204, 5.109, 18.551], [6.44, 7.632, 16.021], [5.411, 3.834, 17.356], [7.223, 7.643, 23.61], [7.51, 5.768, 21.073], [8.373, 4.695, 22.598], [4.89, 1.542, 21.61], [1.919, 1.804, 18.051], [1.913, 1.701, 21.962], [4.093, 4.982, 21.189], [4.63, 9.496, 17.224], [1.529, 4.607, 22.441], [2.178, 10.084, 23.203], [7.682, 8.598, 21.128], [5.585, 3.463, 21.456], [0.967, 5.963, 17.274], [3.095, 7.685, 15.852], [1.198, 6.451, 19.799], [9.456, 6.355, 23.083], [3.372, 8.522, 22.673], [4.904, 3.464, 13.654], [4.61, 7.353, 17.062], [3.83, 3.242, 23.518], [4.691, 10.102, 23.164], [7.218, 2.882, 22.502], [5.204, -0.038, 19.573], [6.928, 5.29, 17.576], [8.001, 4.82, 19.304], [7.658, 0.243, 17.842], [8.584, 1.387, 22.38], [5.289, 4.254, 15.364], [-0.595, -0.063, 22.991], [1.894, 8.656, 18.09], [1.441, 9.018, 16.113], [6.027, -0.298, 21.538], [0.091, 7.886, 18.675], [3.969, 5.339, 17.574], [2.076, 6.935, 22.899], [0.886, -0.195, 21.47], [7.802, 7.327, 13.93], [0.493, 6.412, 21.692], [4.998, 8.356, 21.27], [7.602, 0.925, 20.653], [9.702, 4.664, 20.923], [0.035, 8.381, 21.806], [1.954, 3.605, 16.99], [5.168, 8.017, 13.658], [8.733, 2.529, 16.56], [5.639, 3.466, 11.686], [8.694, 3.043, 18.727], [6.568, 6.366, 11.806], [9.83, 1.912, 12.849], [4.772, 8.915, 12.073], [6.606, 2.317, 16.816], [2.14, 0.414, 10.762], [2.018, 4.407, 12.541], [1.879, 1.635, 14.661], [2.04, 0.544, 16.113], [2.741, 7.242, 13.795], [4.982, 5.55, 10.833], [-0.072, 1.456, 17.686], [9.018, 6.517, 18.586], [1.664, 5.482, 14.346], [2.244, 0.497, 19.45], [8.009, 0.595, 12.377], [8.408, 6.547, 16.559]]}, "run_times": ["melt and quench of 2 cells with the learned potential PET-MAD, 64 runs (164 atoms): 2,304 to 6,166 s each on 4 vCPUs (AMD EPYC, Intel Xeon).", "r²SCAN relaxation, 128 runs (164 atoms): 111 to 1,505 s each on 16 vCPUs (AMD EPYC, Intel Xeon).", "HSE06 single point, 4 runs (164 atoms): 470 to 1,416 s each on 16 vCPUs (AMD EPYC, Intel Xeon)."]}